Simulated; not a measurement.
{"material": "amorphous SiO₂/largely crystalline HfO₂ with an oxide layer of Ac, at 3.6×10¹⁴ cations/cm²", "family": "thinner and thicker dipole layers between amorphous silica and largely crystalline hafnia", "design": {"dopant": "Ac", "codopant": null, "share": 50, "cations": 4}, "added_cations_1e14_per_cm2": {"Ac": 3.63}, "method": "Learned potentials made this structure. NEP89 quenched the two films, and PET-MAD relaxed them, and then, with every mass set to 25 u, melted the middle of the stack at 5000 K, held it at 3200 K for 4.5 ps, cooled it to 1400 K in 9 ps and then to 100 K, and relaxed it. r²SCAN at 500 eV (PAW, Γ point, dipole correction) then relaxed it for up to 12 steps, towards 0.12 eV/Å. Atoms tagged 0 stayed where the potentials put them, and those tagged 2 moved as one body. The undoped stacks' and crystalline oxides' values were calculated beforehand in the DFT code, with the same PAW files. A threshold shift is the vacuum step of a blank, which is the same stack with a layer of HfO₂, less this stack's. The blank's layer has as many cations as this one. What HSE06 adds to the blank is taken from a blank with eight. No cell was tested for whether bonds still join the silica to the hafnia.", "check_against_measurements": "At this dose the method failed its check. With La, Al and Y, mean shifts from the blank were 0.165 V off, where predicting no shift gives 0.166, though the three came out in the measured order. From the stack with no layer, which wasn't the check's zero, they were 0.05 V off. The measured values were interpolated or scaled from other doses, and the other elements and quantities are unchecked at this one. No measured shift was compared for Ac.", "limits": "There is no silicon channel, gate metal or fixed charge, and the layer was put at the interface by hand. The potentials have no explicit long-range electrostatics. PET-MAD's energies favour large dipoles more than r²SCAN's do, so it probably exaggerates differences between layers. The slab's free faces can set its gap. The melt's height is fixed by an assumed volume for each oxide, which the added thickness mostly repeats.", "note": "This is one small glass. Its step scatters from glass to glass by 0.6 to 1.2 V, depending on the layer, so only the mean of many is a prediction. A state's shares are as the DFT code divides it among the atoms, and another division would give other shares.", "zero_of_the_shifts": "The blank only adds HfO₂ to HfO₂, which should shift nothing, yet its vacuum step lies 0.21 ± 0.05 V from that of the stack with no layer, for an unknown cause. So the zero of these shifts is unsure by about that much, and those from the blank were mostly more negative than the measured ones.", "threshold_shift_of_all_cells_V": {"mean": -0.321, "standard_error": 0.074, "cells": 128, "mean_from_the_stack_with_no_layer": -0.108}, "r2SCAN": {"vacuum_step_hafnia_less_silica_eV": -0.269, "slab_gap_eV": 4.205, "highest_filled_state_shares": {"O": 0.95, "Si": 0.0, "Hf": 0.05, "Ac": 0.0}, "lowest_empty_state_shares": {"O": 0.67, "Si": 0.1, "Hf": 0.14, "Ac": 0.1}, "threshold_shift_V": -1.06, "largest_force_left_eV_per_angstrom": 0.077, "dopants": {"Ac": {"effective_coordination_number": 4.98, "oxygen_bond_angstrom": 2.483, "share_of_its_oxygens_on_Si": 0.33, "share_of_its_oxygens_on_Hf": 0.78}}, "Si_O_Si_bridges": 44, "oxygens_on_one_Si": 8, "O_O_bonds": 0}, "structure_from_the_learned_potentials": {"cell_angstrom": [10.5, 10.5, 28.0], "elements": "O Si O O Si O O O Si O O O Si Si O O Si O O Si Si Si O O O O O O O Si Si O O Si O Si Si O Si O O O O O O O Si O O Si O Si O Si O Si O O O Si O O O Si O O Si Si O O O O O O Hf O O Hf O Hf O Hf O O Hf O O O O O O Hf O O Hf Hf O O Hf O Hf O O O O O O Hf Hf Hf O Hf O Hf Hf O Hf O O O O Hf O O O Hf Hf O O Hf O O O Hf O O Hf O O O Hf O O O O O Ac O O O Ac Ac Ac O", "tags": "1110100111100111100000000110110111001101000010001111101001101001000010112221222212112121221121211111221121111122211211221122122112221211122212211111111111", "positions_angstrom": [[2.783, 8.772, 12.432], [9.653, 9.694, 12.159], [5.918, 6.071, 9.195], [5.727, 4.44, 7.348], [5.899, 6.548, 13.774], [9.86, 3.636, 5.948], [4.069, 10.345, 7.687], [7.512, 7.757, 10.296], [0.781, 1.758, 11.9], [6.81, 3.745, 9.646], [8.506, 9.437, 13.264], [3.89, 1.062, 5.344], [5.192, 7.603, 6.132], [6.066, 0.763, 10.909], [0.693, 5.058, 10.2], [3.149, 5.9, 9.3], [1.534, 6.207, 9.379], [2.062, 2.992, 5.697], [9.553, 6.292, 6.106], [6.739, 4.906, 8.506], [4.602, 10.347, 6.142], [10.162, 10.208, 6.574], [0.714, 2.523, 7.884], [4.682, 3.587, 5.26], [3.867, 2.398, 7.603], [3.926, 7.782, 15.861], [2.287, 1.342, 12.307], [0.279, 1.008, 5.777], [8.824, 2.148, 8.994], [8.508, 8.668, 9.412], [3.622, 2.554, 5.983], [1.425, 7.578, 10.271], [0.683, 3.358, 12.283], [6.102, 8.138, 10.999], [6.201, 0.14, 6.309], [4.479, 6.776, 8.976], [1.672, 7.794, 11.883], [0.532, 1.561, 10.329], [4.22, 1.172, 8.629], [3.253, 1.436, 9.906], [7.399, 4.626, 5.372], [4.439, 8.884, 5.434], [8.222, 4.952, 7.819], [5.248, 6.187, 5.338], [5.675, 1.036, 9.358], [1.017, 6.368, 7.814], [5.783, 4.693, 5.756], [9.318, 7.638, 8.442], [0.227, 8.472, 12.47], [10.293, 4.555, 11.495], [4.928, 1.31, 11.938], [3.527, 1.949, 11.432], [10.302, 0.662, 12.615], [8.778, 4.847, 6.273], [6.236, 9.725, 11.352], [7.301, 9.563, 6.812], [8.658, 9.953, 6.033], [10.137, 3.174, 18.226], [1.856, 6.315, 12.561], [10.303, 7.266, 7.198], [7.413, 1.632, 11.186], [10.142, 0.188, 8.128], [4.367, 7.405, 7.503], [7.993, 2.813, 10.197], [7.586, 9.566, 8.414], [0.325, 8.695, 6.544], [10.347, 1.604, 8.896], [0.586, 2.57, 6.269], [9.007, 3.714, 11.028], [6.732, 8.081, 6.409], [9.286, 9.574, 10.564], [4.74, 7.939, 10.124], [8.675, 9.519, 20.726], [5.176, 6.796, 20.925], [1.676, 8.27, 22.31], [8.675, 0.254, 16.657], [3.418, 1.875, 22.734], [10.422, 0.434, 21.204], [5.169, 4.267, 20.728], [10.422, 5.683, 21.211], [10.217, 8.411, 18.468], [5.178, 8.27, 22.315], [3.377, 5.096, 18.96], [1.285, 10.248, 16.711], [6.924, 0.432, 21.212], [2.125, 7.713, 17.974], [6.922, 1.872, 22.74], [0.452, 7.619, 15.488], [10.426, 9.566, 22.678], [1.674, 6.796, 20.923], [2.182, 2.678, 17.384], [8.712, 4.617, 18.47], [1.672, 1.546, 20.918], [3.366, 0.944, 15.27], [8.67, 3.019, 22.315], [1.506, 9.592, 18.554], [3.313, 0.111, 19.042], [4.629, 4.666, 16.534], [7.029, 3.795, 15.449], [4.46, 5.854, 13.753], [1.67, 3.018, 22.312], [6.929, 9.566, 22.688], [7.176, 3.691, 17.423], [1.562, 5.312, 16.991], [3.425, 7.126, 22.734], [7.679, 8.306, 17.502], [7.003, 0.359, 19.105], [5.361, 4.489, 18.466], [3.713, 2.698, 15.988], [3.348, 6.345, 17.1], [10.422, 1.871, 22.735], [3.424, 5.683, 21.209], [8.675, 6.796, 20.924], [2.969, 4.768, 13.074], [1.494, 4.077, 18.61], [8.672, 1.549, 20.922], [0.197, 6.874, 17.3], [9.782, 5.637, 12.518], [3.428, 9.568, 22.686], [10.427, 7.124, 22.739], [9.079, 5.69, 16.764], [8.675, 9.774, 18.449], [5.181, 9.517, 20.729], [5.174, 1.545, 20.925], [6.995, 5.446, 19.167], [8.677, 8.27, 22.312], [6.923, 5.682, 21.213], [10.482, 5.584, 19.078], [5.684, 2.447, 15.112], [3.423, 0.432, 21.208], [6.913, 4.314, 22.689], [1.68, 9.517, 20.725], [8.414, 2.534, 14.961], [5.17, 3.02, 22.314], [5.52, 10.067, 16.814], [10.421, 0.366, 19.032], [5.137, 0.613, 18.467], [8.664, 4.269, 20.731], [6.927, 7.122, 22.74], [1.67, 4.267, 20.729], [5.893, 8.084, 16.763], [10.415, 4.314, 22.685], [3.419, 4.317, 22.686], [2.621, 3.725, 14.651], [4.852, 2.475, 17.984], [3.566, 3.544, 11.64], [2.497, 9.35, 14.745], [7.004, 5.391, 14.163], [6.151, 7.236, 12.337], [5.138, 6.728, 17.98], [0.058, 1.755, 16.381], [9.12, 7.049, 14.159], [7.169, 0.436, 14.826], [6.401, 7.731, 14.827]]}, "structure_after_r2SCAN": {"cell_angstrom": [10.5, 10.5, 28.0], "elements": "O Si O O Si O O O Si O O O Si Si O O Si O O Si Si Si O O O O O O O Si Si O O Si O Si Si O Si O O O O O O O Si O O Si O Si O Si O Si O O O Si O O O Si O O Si Si O O O O O O Hf O O Hf O Hf O Hf O O Hf O O O O O O Hf O O Hf Hf O O Hf O Hf O O O O O O Hf Hf Hf O Hf O Hf Hf O Hf O O O O Hf O O O Hf Hf O O Hf O O O Hf O O Hf O O O Hf O O O O O Ac O O O Ac Ac Ac O", "tags": "1110100111100111100000000110110111001101000010001111101001101001000010112221222212112121221121211111221121111122211211221122122112221211122212211111111111", "positions_angstrom": [[2.797, 8.826, 12.297], [9.644, 9.731, 12.122], [5.924, 6.079, 9.182], [5.727, 4.44, 7.348], [5.847, 6.534, 13.688], [9.86, 3.636, 5.948], [4.069, 10.345, 7.687], [7.509, 7.772, 10.285], [0.779, 1.792, 11.878], [6.805, 3.744, 9.635], [8.466, 9.472, 13.178], [3.89, 1.062, 5.344], [5.192, 7.603, 6.132], [6.064, 0.795, 10.871], [0.707, 5.028, 10.128], [3.155, 5.902, 9.299], [1.538, 6.208, 9.367], [2.062, 2.992, 5.697], [9.553, 6.292, 6.106], [6.739, 4.906, 8.506], [4.602, 10.347, 6.142], [10.162, 10.208, 6.574], [0.714, 2.523, 7.884], [4.682, 3.587, 5.26], [3.867, 2.398, 7.603], [3.86, 7.793, 15.694], [2.278, 1.365, 12.296], [0.279, 1.008, 5.777], [8.821, 2.143, 8.966], [8.515, 8.676, 9.412], [3.622, 2.554, 5.983], [1.386, 7.596, 10.206], [0.686, 3.398, 12.232], [6.086, 8.174, 10.956], [6.201, 0.14, 6.309], [4.479, 6.776, 8.976], [1.668, 7.846, 11.81], [0.556, 1.574, 10.306], [4.22, 1.172, 8.629], [3.249, 1.382, 9.899], [7.399, 4.626, 5.372], [4.439, 8.884, 5.434], [8.222, 4.952, 7.819], [5.248, 6.187, 5.338], [5.689, 1.081, 9.319], [1.017, 6.368, 7.814], [5.783, 4.693, 5.756], [9.318, 7.638, 8.442], [0.242, 8.54, 12.418], [10.29, 4.58, 11.427], [4.937, 1.343, 11.906], [3.516, 1.951, 11.41], [10.278, 0.709, 12.57], [8.778, 4.847, 6.273], [6.221, 9.759, 11.293], [7.301, 9.563, 6.812], [8.658, 9.953, 6.033], [9.991, 3.302, 18.098], [1.849, 6.364, 12.475], [10.303, 7.266, 7.198], [7.419, 1.637, 11.156], [10.142, 0.188, 8.128], [4.367, 7.405, 7.503], [7.998, 2.814, 10.174], [7.586, 9.566, 8.414], [0.325, 8.695, 6.544], [10.347, 1.604, 8.896], [0.586, 2.57, 6.269], [9.02, 3.703, 10.988], [6.732, 8.081, 6.409], [9.294, 9.613, 10.52], [4.738, 7.975, 10.066], [8.526, 9.616, 20.566], [5.027, 6.894, 20.765], [1.528, 8.368, 22.151], [8.507, 0.248, 16.517], [3.269, 1.972, 22.575], [10.274, 0.531, 21.045], [5.02, 4.364, 20.569], [10.274, 5.78, 21.052], [10.105, 8.511, 18.328], [5.029, 8.367, 22.156], [3.233, 5.175, 18.818], [1.184, 10.35, 16.581], [6.775, 0.53, 21.052], [2.022, 7.825, 17.795], [6.773, 1.969, 22.58], [0.338, 7.752, 15.379], [10.277, 9.663, 22.518], [1.525, 6.893, 20.763], [2.058, 2.769, 17.257], [8.576, 4.738, 18.306], [1.524, 1.644, 20.759], [3.333, 0.987, 15.185], [8.521, 3.116, 22.156], [1.375, 9.682, 18.408], [3.17, 0.203, 18.897], [4.492, 4.732, 16.4], [6.939, 3.838, 15.302], [4.428, 5.811, 13.639], [1.521, 3.116, 22.152], [6.78, 9.663, 22.528], [7.058, 3.791, 17.272], [1.432, 5.401, 16.841], [3.276, 7.224, 22.575], [7.52, 8.31, 17.497], [6.864, 0.454, 18.958], [5.228, 4.556, 18.325], [3.6, 2.749, 15.877], [3.227, 6.407, 16.952], [10.273, 1.969, 22.576], [3.275, 5.78, 21.05], [8.526, 6.894, 20.764], [2.911, 4.779, 12.965], [1.355, 4.167, 18.453], [8.524, 1.647, 20.763], [0.096, 6.972, 17.171], [9.769, 5.719, 12.361], [3.279, 9.666, 22.527], [10.278, 7.221, 22.579], [8.97, 5.808, 16.596], [8.522, 9.825, 18.32], [5.032, 9.614, 20.57], [5.025, 1.643, 20.766], [6.85, 5.53, 19.018], [8.528, 8.367, 22.153], [6.774, 5.779, 21.053], [10.343, 5.701, 18.932], [5.566, 2.542, 14.965], [3.274, 0.53, 21.049], [6.764, 4.412, 22.53], [1.531, 9.615, 20.566], [8.298, 2.558, 14.842], [5.021, 3.118, 22.155], [5.398, 10.092, 16.68], [10.273, 0.461, 18.872], [5.002, 0.661, 18.312], [8.515, 4.366, 20.572], [6.779, 7.22, 22.581], [1.521, 4.365, 20.569], [5.779, 8.113, 16.662], [10.267, 4.412, 22.526], [3.27, 4.415, 22.527], [2.503, 3.765, 14.525], [4.751, 2.53, 17.834], [3.55, 3.549, 11.543], [2.36, 9.388, 14.663], [6.975, 5.383, 13.97], [6.081, 7.287, 12.284], [4.994, 6.783, 17.869], [-0.125, 1.799, 16.299], [9.024, 7.084, 14.055], [6.977, 0.478, 14.696], [6.364, 7.68, 14.768]]}, "run_times": ["melt and quench of 2 cells with the learned potential PET-MAD, 64 runs (154 atoms): 1,925 to 4,629 s each on 4 vCPUs (AMD EPYC, Intel Xeon).", "r²SCAN relaxation, 128 runs (154 atoms): 229 to 1,231 s each on 16 vCPUs (AMD EPYC, Intel Xeon).", "HSE06 single point, 4 runs (154 atoms): 626 to 1,275 s each on 16 vCPUs (AMD EPYC)."]}